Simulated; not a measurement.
{"formula": "ZrO2", "space_group": "Pbca", "property": "band gap", "method": {"name": "HSE06, without phonons or spin–orbit coupling, but for the values that name the coupling", "program": "dft", "known_error": "In our tests on crystals other than halides to which it gave 4 to 6 eV, HSE06 missed 14 measured band gaps by 0.4 eV on average, nearly always too narrow, and 28 edges of absorption by as much, either way."}, "notes": ["The remaining notes are on the crystal's structure and ground state.", "A crystal with this formula and space group has been made, but this one began from another, predicted structure, and needn't have the same arrangement of atoms."], "structure": {"cell": {"a": 5.552, "b": 9.986, "c": 5.778}, "sites": [["Zr", "8c", 0.1481, 0.1298, 0.0931], ["O", "8c", 0.0241, 0.732, 0.124], ["O", "8c", 0.1701, 0.5148, 0.3448]], "relaxed_in": "r²SCAN", "starting_structure": "a calculated one from the Alexandria database"}, "values": {"band_gap_eV": 5.44, "gap_type": "direct", "valence_top_at": "Γ", "conduction_bottom_at": "Γ", "least_direct_gap_eV": 5.44, "band_gap_with_spin_orbit_eV": 5.44}, "measured": ["Measured on ZrO2 (phase not stated): band gap 5.8 eV (gate oxide).", "Measured on ZrO2 (phase not stated): band gap 5.8 eV.", "Measured on ZrO2 (P21/c): band gap 5.5 eV.", "Measured on ZrO2 (monoclinic, P21/c): smallest direct gap 5.3 eV (electron energy loss spectroscopy)."], "ground_state": {"method": "r²SCAN", "program": "dft", "energy_above_hull_meV_per_atom": 61, "band_gap_eV": 4.37, "magnetic_order": "none"}, "notes_on_the_results": {"notes": ["Spin–orbit coupling doesn't change the gap in r²SCAN on this structure, and so is taken not to change HSE06's.", "The remaining notes are on the crystal's structure and ground state.", "The crystal lies 61 meV per atom above another structure of this formula, a measured one (COD 2300296) in space group P2_1/c."]}, "run_times": {"this_property": ["HSE06 single point with band energies (24 atoms, 18 k-points, bands at 5 k-points): 17 s on 16 vCPUs (AMD EPYC).", "r²SCAN+SOC single point with band energies (24 atoms, 36 k-points, with a search for the band edges over many further k-points): 21 s on 16 vCPUs (AMD EPYC).", "Together these used 10 vCPU-minutes.", "Of these, the runs added for a study of the band edges with spin–orbit coupling (methods run: r²SCAN+SOC) used 5.6 vCPU-minutes.", "A calculation may also rest on runs that weren't added for it."]}}